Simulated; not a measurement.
{"film": "amorphous In–Ga–Zn oxide (In:Ga:Zn = 1:1:2)", "defect": "one added H", "method": "Plane-wave PAW DFT in VASP 6.6.1, with the potentials In_d, Ga_d_GW, Zn, O and H, at 450 eV, in a periodic amorphous cell of about 72 metal atoms, made self-consistent at the one k-point (¼, ¼, ¼). Each run begins with a rough one in PBEsol, which in a charged cell gives a BRMIX warning, as it starts from neutral atoms. Every run is a single point at a structure that r²SCAN relaxed in our DFT code, in a cell that a learned potential had quenched. A defect's structure is a minimum from a search about one site. It needn't be the lowest there, nor its charge the stable one. The cell has one defect for about 100 O, and a uniform background cancels any charge. Its O are matched to the perfect film's by the least movement, which also names any vacant site, and a distance from the defect is from the nearest of that site and its H. r²SCAN and LAK are meta-GGAs, and HSE06 is a screened hybrid. A quadrupole coupling, as NMR sees it, is C_Q = eQV_zz/h, where V_zz is the largest principal value in size of the electric field gradient at the nucleus, with the atoms at rest and no spin. η is that tensor's asymmetry, from 0 to 1, and near 1 the sign of C_Q means little. Q is 2.85783 for ²H, −25.58 for ¹⁷O, 772 for ¹¹⁵In, 107 for ⁷¹Ga and 122 for ⁶⁷Zn, in mb (Pyykkö, Mol. Phys. 116, 1328, 2018), the last good to 8%. The cores are frozen, so their polarisation is left out. The atoms described are any H, any hydroxyl's O, the nearest metal to any H on metal and, where electrons are trapped, the nearby metal or pair of metals whose spheres gain most s electrons in r²SCAN. Beside an H, those must also match the metals that hold the electrons in our DFT code. If that leaves no O or no metal, the most changed one is added, which is that within 4 Å whose 1s level the defect moves most, up or down. In, Ga and Zn count as bonded to O within 2.65, 2.35 and 2.5 Å, and to H within 2.45, 2.2 and 2.25, and H to O within 1.3.", "film's_making": "The film is modelled by 8 cubic, periodic and stoichiometric cells of 162 atoms, with no surface and no hydrogen of their own. A learned potential cooled each from a melt, at 30 K/ps from 1,900 to 700 K, at no pressure. Most compositions were cooled more slowly, but those like this one then tend to crystallise. r²SCAN relaxed the cells to zero pressure, though a cube keeps a shear stress of about 1 GPa, and aged them: it put a vacancy (neutral, and +2) or a proton at each O, or a hydride beside each metal atom, relaxed, undid that and relaxed again, and kept any form that was over 0.04 eV lower with no O–O or metal–metal bond. A wider search can still find lower ones. A sputtered or ALD film isn't made so, and its structure may differ.", "known_errors": "Against PySCF's r²SCAN with all electrons in 11 small molecules, the gradients at In, Ga and Zn were on average 10 to 12% too small with the usual potentials, and 2 to 4% with semicore ones, which free the next s and p shells. With either they were about 4% too small at O, and 3% too large at H. In four cells of amorphous InGaZnO₄, semicore potentials raised In's by 10%, Ga's by 9% and Zn's by 4%. No value here is corrected for that. In five defects' cells with the usual potentials, a cutoff of 600 eV or four k-points moved an element's in r²SCAN by under 1% on average. No larger cell was tried, and no second code has repeated a film.", "lab_check": "Against seven measured couplings of Zn, Ga and O in crystalline oxides and hydroxides, r²SCAN's median miss was 20%, which misses our bar of 15%, LAK's 20% and HSE06's 18%. r²SCAN's were 20 to 26% too small at three Ga, 43% at the one Zn, and up to 17% too large at three O. With semicore potentials, which we tried afterwards, its median miss was 18%. We found none at In or H, or in a film.", "series": "Quadrupole couplings: added H atoms in amorphous In–Ga–Zn oxide (In:Ga:Zn = 1:1:2)", "cell": {"name": "cell 6, site 122", "atoms_with_no_defect": "In18 Ga18 Zn36 O90", "side_Å": 12.8, "film's_density_g/cm³": 5.67}, "charge": "−1", "hydrogen_is": "H on metal", "atoms_within_4_Å_of_the_defect_or_described_below,_by_their_numbers_in_this_cell,_xyz_in_Å": "H 162: 0.00 0.00 0.00; Zn 37: -1.25 -0.11 1.06; Zn 46: 1.43 0.62 1.01; O 75: -0.02 1.09 2.28; Zn 39: 1.45 -1.90 -1.00; O 110: 2.52 -0.43 -0.52; O 151: -0.24 -1.80 -1.92; O 147: -0.13 1.31 -2.44; Ga 26: -1.04 -0.30 -2.60; O 96: -2.19 -1.82 0.52; O 74: 1.94 -0.69 2.38; Zn 70: -1.05 -2.98 -0.55; O 112: 2.68 2.08 0.21; O 84: 0.79 -3.34 0.23; O 122: -2.73 0.86 1.91; Ga 25: 2.95 1.17 -1.47; Zn 64: 1.23 -2.63 1.99; O 157: -2.79 0.07 -2.20; In 12: -3.77 -0.87 -0.51; In 3: 0.45 -0.17 3.88; Ga 19: -0.88 2.99 -2.49", "about_this_form": ["This form came from a search for H on metal, which usually isn't the lowest at this charge: in r²SCAN a hydroxyl beside a metal–metal bond is often lower."], "nuclei": [{"nucleus": "²H of atom 162", "is": "an H on metal", "neighbours_(and_how_many_O_each_metal_has)": "Zn at 1.64 Å (3 O), Zn at 1.85 Å (4 O); nearest O at 2.53 and 2.61 Å", "C_Q_MHz": {"r²SCAN": 0.044, "LAK": 0.045, "HSE06": 0.045}, "η": {"r²SCAN": 0.72, "LAK": 0.74, "HSE06": 0.72}}, {"nucleus": "¹⁷O of atom 75", "is": "the most changed O within 4 Å", "neighbours_(and_how_many_O_each_metal_has)": "Zn at 1.99 Å (4 O), In at 2.09 Å (6 O), In at 2.10 Å (6 O), Zn at 2.11 Å (3 O)", "from_the_defect_Å": 2.53, "in_the_perfect_film": "Zn at 1.95 Å (4 O), Zn at 2.02 Å (4 O), In at 2.18 Å (6 O), In at 2.21 Å (6 O)", "moved_from_there_Å": 0.46, "in_the_perfect_film_in_r²SCAN": {"C_Q_MHz": 2.33, "η": 0.28}, "C_Q_MHz": {"r²SCAN": 1.76, "LAK": 1.55, "HSE06": 1.95}, "η": {"r²SCAN": 0.34, "LAK": 0.47, "HSE06": 0.27}}, {"nucleus": "⁶⁷Zn of atom 37", "is": "the nearest metal to an H on metal", "neighbours": "O at 1.97, 2.03 and 2.11 Å; H at 1.64 Å; nearest metal Zn at 2.77 Å", "from_the_defect_Å": 1.64, "in_the_perfect_film": "O at 1.92, 2.02, 2.04 and 2.15 Å; nearest metal In at 2.95 Å", "moved_from_there_Å": 0.98, "in_the_perfect_film_in_r²SCAN": {"C_Q_MHz": -22.8, "η": 0.43}, "C_Q_MHz": {"r²SCAN": 44.0, "LAK": 44.8, "HSE06": 44.4}, "η": {"r²SCAN": 0.28, "LAK": 0.28, "HSE06": 0.3}}], "other_atoms_within_4_Å": {"columns": "the atom (and its neighbours), its distance from the defect in Å, C_Q in MHz in the perfect film in r²SCAN, the same here in r²SCAN, LAK and HSE06, and η here in r²SCAN", "rows": ["Zn 46 (4 O and 1 H, was 4 O) 1.85 31.5 14.8 14.9 14.7 0.82", "Zn 39 (4 O) 2.59 -11.9 -14.6 -15.0 -15.2 0.56", "O 110 (Ga2Zn2) 2.61 2.17 2.81 2.69 2.94 0.50", "O 151 (InGaZn2) 2.64 -2.88 3.12 2.97 3.18 0.84", "O 147 (Ga2Zn) 2.77 -4.05 -4.38 -4.15 -4.55 0.63", "Ga 26 (4 O) 2.82 14.5 16.9 16.9 17.6 0.75", "O 96 (InZn3) 2.89 3.33 2.66 2.62 -2.80 0.98", "O 74 (In2Zn2) 3.15 -1.08 -1.75 -1.62 -1.84 0.57", "Zn 70 (4 O) 3.21 14.1 13.2 13.5 13.5 0.62", "O 112 (Ga2Zn2) 3.40 -1.61 -1.93 -1.82 -2.04 0.25", "O 84 (Zn4) 3.44 -2.67 -2.32 -2.16 -2.35 0.27", "O 122 (In2Zn2) 3.44 -1.41 -1.25 1.29 -1.28 0.96", "Ga 25 (4 O) 3.50 -33.4 -32.6 -32.6 -34.3 0.52", "Zn 64 (4 O) 3.52 30.3 26.3 26.9 26.6 0.18", "O 157 (In2Ga) 3.55 5.82 5.74 5.24 6.04 0.05", "In 12 (5 O) 3.91 -138 -115 -115 -124 0.29", "In 3 (6 O) 3.91 -215 -295 -293 -312 0.52", "Ga 19 (4 O) 3.99 -10.6 10.8 10.8 11.2 0.95"]}, "run_times": ["r²SCAN ground state, with core levels and field gradients, in VASP, 2 runs (162 to 163 atoms): 515 to 575 s each on 16 vCPUs (AMD EPYC).", "LAK ground state, with core levels and field gradients, in VASP (163 atoms): 623 s on 16 vCPUs (Intel Xeon).", "HSE06 ground state, with core levels and field gradients, in VASP (163 atoms): 2,874 s on 16 vCPUs (Intel Xeon)."]}